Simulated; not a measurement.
{"material": "ZrSi₂ on ZnSe(110)", "family": "semiconductors under one contact", "design": {"semiconductor": "ZnSe", "face": "(110)", "contact": "ZrSi2"}, "name": "ZrSi₂ on ZnSe(110)", "semiconductor": "ZnSe", "semiconductor_face": "(110)", "contact": "ZrSi2", "contact_structure": "C49", "contact_space_group": "Cmcm", "spin": "none, so any magnetic order is left out", "terminating_element": null, "segregated_element": null, "method": "Periodic cells of alternating semiconductor and contact, each with two interfaces and its own orientation of the contact, which takes the strain. The learned potential PET-MAD chose each cell's endings and arrangement. Our DFT code then relaxed all but the semiconductor's middle in r²SCAN (PAW, 480 eV). A barrier joins r²SCAN's Fermi level to the bulk's HSE06 band edges through the electrostatic potential in that middle, with spin–orbit coupling in the valence edge. It and the interface energy are means of the cell's two interfaces. The interface energy is against the bulk semiconductor and the strained contact, whose strain energy is the learned potential's, at the chemical potentials given, which are in the middle of any range that is left free, and against the pure element for any added atoms. That with no reservoir has each cell at the potentials that favour it least, of those that the two crystals allow. A relaxation has settled once its forces are under 0.12 eV/Å and the next step promises under 0.03 eV, or once they are under 0.35 eV/Å and two steps have gained under 0.03 eV.", "check_against_measurements": {"summary": "The calculated electron barriers were compared with 84 published values, for cleanly laid metals and a few silicides on 16 semiconductors, and their difference between two semiconductors under one contact was 0.42 eV off (root mean square), or 0.38 eV without two partly finished cases. Diamond, SiC, GaN and ZnO were then set aside, as their barriers had been 0.6 to 1.2 eV off in separate checks of changing the contact, and on the other eleven it was 0.30 eV off, against 0.58 eV for predicting none, with barriers that were 0.16 eV too low on average, and nearly 0.4 eV on ZnS, ZnTe and CdTe. The difference between two contacts on one III–V crystal was worse than predicting none, and so was that between two nitrides or other such compounds on Si or Ge. On Ge, counting a later comparison, six of the seven contacts that were calculated under 0.35 eV measure 0.49 to 0.60. The ordered alloys, InAs, GaSb, AlSb, AlP, BP, BAs, BeTe, CdSe, the polar faces of CdS, compound contacts on any of these but Si and Ge, hole barriers, interface energies and the effect of changing the face are unchecked.", "properties": {"electron barrier": {"bar": "missed, with an error in a change of 0.42 eV, against a bar of 0.40 and 1.50 for predicting no change, once two partly finished cases are counted", "least_change_taken_as_resolved": "0.45 eV"}}, "failed": {"a barrier's change between two contacts on one III–V crystal": "an error in a change of 0.22 eV, against a bar of 0.40 and 0.17 for predicting no change", "a barrier's change between two nitrides or other such compounds on Si or Ge": "an error in a change of 0.36 eV, against a bar of 0.40 and 0.26 for predicting no change"}}, "notes": ["every interface is clean and at 0 K; the search lets the outer 3 to 4 Å of each crystal mix, which for a reactive metal can take up most or all of the contact, as that may be only 11 Å thick", "the search is short and can miss the lowest arrangement, and the barriers have no image lowering or band bending", "the k-mesh is shifted to leave out the zone's centre, so states at a band's very edge aren't sampled; a negative barrier means that the Fermi level lies in the band, and its size is rough", "VASP supplied the band edges' small steps from the k-mesh to the true extrema, and the spin–orbit shift"], "caution": "Some of these results are doubtful; see the notes after them.", "electron_barrier_eV": 0.75, "hole_barrier_eV": 1.54, "hse06_band_gap_eV": 2.29, "interface_energy_J_per_m2": 0.39, "interface_energy_with_no_reservoir_J_per_m2": 1.38, "values_are": "means over the cells", "cells_without_a_result": 0, "barrier_standard_error_eV": 0.21, "barrier_standard_error_is": "from these cells' scatter", "chemical_potentials_against_the_elements_eV": {"Zn": -0.85, "Se": -0.85, "Zr": -0.99, "Si": -0.5}, "cells": [{"contact_face": "(021)", "contact_strains_percent": [2.5, -3.3], "area_angstrom2": 90.8, "formula": "Se54Si47Zn47Zr30", "electron_barrier_eV": 0.96, "hole_barrier_eV": 1.33, "interface_energy_J_per_m2": 0.4, "rough_electron_barriers_at_the_semiconductors_upper_and_lower_faces_from_the_field_in_its_middle_eV": [1.25, 0.68], "k_mesh": [4, 4, 1], "largest_force_eV_per_angstrom": 0.067, "relaxation_settled": true, "thickest_mixed_layer_angstrom": 1.2, "contact_atoms": 77, "contact_atoms_over_3.6_angstrom_from_the_semiconductors": 48, "structure_from_the_learned_potential": {"lattice_angstrom": [[8.015, 5.667, 0.0], [-8.015, 5.667, 0.0], [0.141, 0.793, 40.613]], "species": ["Zr", "Zr", "Zr", "Si", "Si", "Si", "Si", "Si", "Si", "Si", "Zn", "Si", "Si", "Si", "Si", "Zr", "Zr", "Zr", "Zr", "Zr", "Zr", "Se", "Se", "Se", "Se", "Se", "Se", "Se", "Se", "Zn", "Zn", "Zn", "Zn", "Zn", "Zn", "Zn", "Zn", "Se", "Se", "Se", "Se", "Se", "Se", "Se", "Se", "Zn", "Zn", "Zn", "Zn", "Se", "Se", "Se", "Se", "Zn", "Zn", "Zn", "Zn", "Se", "Se", "Se", "Se", "Zn", "Zn", "Zn", "Zn", "Se", "Se", "Se", "Se", "Zn", "Zn", "Zn", "Zn", "Se", "Se", "Se", "Se", "Zn", "Zn", "Zn", "Zn", "Se", "Se", "Se", "Se", "Zn", "Zn", "Zn", "Zn", "Se", "Se", "Se", "Se", "Zn", "Zn", "Zn", "Zn", "Se", "Se", "Se", "Se", "Zn", "Zn", "Zn", "Zn", "Zn", "Zn", "Zn", "Zn", "Se", "Se", "Se", "Se", "Zn", "Se", "Zn", "Se", "Se", "Se", "Se", "Se", "Zr", "Zr", "Zr", "Zr", "Zr", "Zr", "Si", "Si", "Si", "Si", "Si", "Si", "Si", "Si", "Si", "Si", "Si", "Si", "Zr", "Zr", "Zr", "Zr", "Zr", "Zr", "Si", "Si", "Si", "Si", "Si", "Si", "Si", "Si", "Si", "Si", "Si", "Si", "Zr", "Zr", "Zr", "Zr", "Zr", "Zr", "Si", "Si", "Si", "Si", "Si", "Si", "Si", "Si", "Si", "Si", "Si", "Si", "Zr", "Zr", "Zr"], "cartesian_positions_angstrom": [[0.142, 0.6, -16.174], [0.143, 8.057, -16.142], [0.144, 4.341, -16.09], [-5.189, 6.308, -15.496], [2.841, 8.05, -15.48], [2.847, 4.333, -15.426], [-1.773, 9.992, -15.098], [-1.951, 6.26, -15.021], [-1.954, 2.425, -15.017], [0.559, 9.998, -14.302], [-4.563, 4.364, -14.168], [0.175, 2.407, -13.995], [-4.404, 8.029, -13.928], [0.145, 6.263, -13.912], [3.643, 6.299, -13.913], [-1.733, 4.343, -13.171], [6.341, 6.11, -13.126], [-1.738, 8.222, -13.066], [1.808, 4.337, -12.923], [-6.236, 6.277, -12.884], [1.813, 8.059, -12.847], [4.407, 4.371, -12.014], [-4.164, 4.177, -11.845], [0.0, 9.95, -11.726], [-0.133, 3.921, -11.207], [-2.028, 7.193, -10.238], [5.98, 7.074, -10.156], [2.014, 7.065, -10.167], [-6.009, 7.102, -10.13], [-3.99, 5.78, -9.891], [4.041, 5.683, -9.874], [-0.056, 5.85, -9.791], [-0.03, 11.483, -9.687], [-2.024, 8.458, -8.071], [-1.996, 2.802, -8.06], [2.043, 8.459, -8.063], [1.974, 2.838, -8.017], [-3.985, 4.235, -8.023], [3.989, 4.203, -7.987], [0.01, 9.84, -7.95], [-0.017, 4.248, -7.926], [2.004, 7.084, -6.011], [-2.004, 7.084, -6.011], [-2.004, 1.417, -6.011], [2.004, 1.417, -6.011], [-4.007, 5.667, -6.011], [0.0, 0.0, -6.011], [0.0, 5.667, -6.011], [4.007, 5.667, -6.011], [-4.007, 4.25, -4.007], [0.0, 9.918, -4.007], [0.0, 4.25, -4.007], [4.007, 4.25, -4.007], [-2.004, 8.501, -4.007], [2.004, 2.834, -4.007], [2.004, 8.501, -4.007], [-2.004, 2.834, -4.007], [-2.004, 7.084, -2.004], [2.004, 1.417, -2.004], [2.004, 7.084, -2.004], [-2.004, 1.417, -2.004], [0.0, 0.0, -2.004], [4.007, 5.667, -2.004], [-4.007, 5.667, -2.004], [0.0, 5.667, -2.004], [0.0, 9.918, 0.0], [4.007, 4.25, 0.0], [-4.007, 4.25, 0.0], [0.0, 4.25, 0.0], [2.004, 2.834, 0.0], [-2.004, 2.834, 0.0], [-2.004, 8.501, 0.0], [2.004, 8.501, 0.0], [2.004, 1.417, 2.004], [-2.004, 1.417, 2.004], [-2.004, 7.084, 2.004], [2.004, 7.084, 2.004], [4.007, 5.667, 2.004], [0.0, 5.667, 2.004], [0.0, 0.0, 2.004], [-4.007, 5.667, 2.004], [4.007, 4.25, 4.007], [0.0, 4.25, 4.007], [0.0, 9.918, 4.007], [-4.007, 4.25, 4.007], [-2.004, 2.834, 4.007], [2.004, 8.501, 4.007], [2.004, 2.834, 4.007], [-2.004, 8.501, 4.007], [-2.004, 1.417, 6.011], [2.004, 7.084, 6.011], [2.004, 1.417, 6.011], [-2.004, 7.084, 6.011], [0.0, 5.667, 6.011], [-4.007, 5.667, 6.011], [4.007, 5.667, 6.011], [0.0, 0.0, 6.011], [-3.96, 4.18, 7.982], [0.008, 9.9, 7.983], [-0.029, 4.264, 8.052], [3.98, 4.283, 8.06], [-2.031, 8.57, 7.938], [2.006, 8.506, 8.003], [1.977, 2.831, 8.054], [-1.936, 2.701, 8.125], [-4.121, 5.976, 9.524], [0.001, 11.413, 9.881], [4.106, 5.812, 10.002], [-0.02, 5.729, 10.002], [-2.078, 7.171, 9.941], [2.016, 7.079, 9.979], [-6.052, 7.149, 10.091], [6.094, 7.142, 10.199], [-2.272, 8.803, 11.774], [0.009, 9.678, 11.965], [1.938, 8.101, 12.218], [-0.01, 4.989, 12.33], [4.101, 4.86, 12.452], [-3.833, 3.352, 12.672], [-6.186, 7.064, 13.283], [-2.678, 7.046, 13.541], [-0.004, 6.94, 14.286], [-0.009, 3.322, 14.351], [0.003, 10.798, 14.423], [3.623, 7.013, 14.446], [-4.46, 5.144, 14.581], [3.55, 3.231, 14.591], [6.231, 7.02, 15.39], [1.6, 8.871, 15.375], [-1.779, 8.923, 15.424], [1.634, 5.15, 15.418], [-1.805, 5.076, 15.482], [1.442, 1.369, 15.687], [3.669, 8.882, 16.499], [3.706, 5.152, 16.502], [-4.365, 7.021, 16.587], [-1.04, 7.01, 16.871], [-1.053, 3.22, 16.92], [6.963, 5.158, 16.941], [1.645, 7.012, 17.558], [-6.372, 5.077, 17.602], [1.641, 3.296, 17.605], [-2.911, 8.903, 17.903], [-2.926, 5.124, 17.923], [5.112, 7.026, 17.916], [-0.21, 8.889, 18.6], [-0.214, 5.141, 18.603], [-0.188, 1.344, 18.602], [3.091, 8.881, 18.896], [3.106, 5.148, 18.892], [-4.97, 7.024, 18.924], [-2.752, 3.238, 19.876], [5.28, 5.129, 19.864], [-2.766, 7.021, 19.867], [0.558, 3.254, 20.205], [0.56, 10.788, 20.204], [0.557, 7.017, 20.188], [3.234, 3.258, 20.888], [-4.782, 5.12, 20.892], [3.234, 7.007, 20.895], [-1.299, 8.891, 21.177], [-1.309, 5.135, 21.172], [-1.292, 1.359, 21.173], [1.38, 8.893, 21.873], [1.364, 5.132, 21.883], [1.384, 1.36, 21.862], [-3.347, 3.218, 22.204], [4.699, 5.132, 22.191], [-3.352, 7.036, 22.199], [-1.18, 3.259, 23.183], [6.89, 5.122, 23.14], [-1.186, 7.005, 23.189], [2.144, 3.271, 23.475], [-5.871, 5.12, 23.474], [2.154, 7.0, 23.489], [-3.16, 8.942, 24.155], [-3.154, 5.13, 24.097], [4.864, 6.98, 24.164]]}, "structure_relaxed_in_r2scan": {"lattice_angstrom": [[8.015, 5.667, 0.0], [-8.015, 5.667, 0.0], [0.186, 0.829, 40.617]], "species": ["Zr", "Zr", "Zr", "Si", "Si", "Si", "Si", "Si", "Si", "Si", "Zn", "Si", "Si", "Si", "Si", "Zr", "Zr", "Zr", "Zr", "Zr", "Zr", "Se", "Se", "Se", "Se", "Se", "Se", "Se", "Se", "Zn", "Zn", "Zn", "Zn", "Zn", "Zn", "Zn", "Zn", "Se", "Se", "Se", "Se", "Se", "Se", "Se", "Se", "Zn", "Zn", "Zn", "Zn", "Se", "Se", "Se", "Se", "Zn", "Zn", "Zn", "Zn", "Se", "Se", "Se", "Se", "Zn", "Zn", "Zn", "Zn", "Se", "Se", "Se", "Se", "Zn", "Zn", "Zn", "Zn", "Se", "Se", "Se", "Se", "Zn", "Zn", "Zn", "Zn", "Se", "Se", "Se", "Se", "Zn", "Zn", "Zn", "Zn", "Se", "Se", "Se", "Se", "Zn", "Zn", "Zn", "Zn", "Se", "Se", "Se", "Se", "Zn", "Zn", "Zn", "Zn", "Zn", "Zn", "Zn", "Zn", "Se", "Se", "Se", "Se", "Zn", "Se", "Zn", "Se", "Se", "Se", "Se", "Se", "Zr", "Zr", "Zr", "Zr", "Zr", "Zr", "Si", "Si", "Si", "Si", "Si", "Si", "Si", "Si", "Si", "Si", "Si", "Si", "Zr", "Zr", "Zr", "Zr", "Zr", "Zr", "Si", "Si", "Si", "Si", "Si", "Si", "Si", "Si", "Si", "Si", "Si", "Si", "Zr", "Zr", "Zr", "Zr", "Zr", "Zr", "Si", "Si", "Si", "Si", "Si", "Si", "Si", "Si", "Si", "Si", "Si", "Si", "Zr", "Zr", "Zr"], "cartesian_positions_angstrom": [[0.138, 0.572, -16.169], [0.134, 8.046, -16.144], [0.124, 4.319, -16.079], [-5.186, 6.279, -15.486], [2.841, 8.046, -15.468], [2.866, 4.32, -15.455], [-1.787, 9.971, -15.11], [-2.003, 6.219, -14.998], [-1.996, 2.41, -15.022], [0.625, 9.979, -14.38], [-4.47, 4.368, -14.106], [0.175, 2.393, -13.989], [-4.399, 8.001, -13.927], [0.139, 6.231, -13.902], [3.638, 6.301, -13.9], [-1.698, 4.286, -13.174], [6.306, 6.141, -13.148], [-1.765, 8.159, -13.079], [1.876, 4.314, -12.967], [-6.267, 6.232, -12.911], [1.78, 8.08, -12.879], [4.431, 4.364, -11.972], [-4.099, 4.104, -11.783], [-0.013, 9.958, -11.754], [-0.038, 3.932, -11.228], [-2.021, 7.185, -10.223], [6.002, 7.089, -10.134], [2.016, 7.099, -10.156], [-5.995, 7.075, -10.124], [-3.981, 5.756, -9.904], [4.044, 5.716, -9.874], [-0.039, 5.848, -9.811], [-0.023, 11.477, -9.684], [-2.034, 8.456, -8.084], [-1.992, 2.807, -8.063], [2.048, 8.464, -8.07], [1.972, 2.825, -8.037], [-3.983, 4.235, -8.003], [3.982, 4.209, -7.99], [0.005, 9.833, -7.939], [-0.012, 4.244, -7.922], [2.004, 7.084, -6.011], [-2.004, 7.084, -6.011], [-2.004, 1.417, -6.011], [2.004, 1.417, -6.011], [-4.007, 5.667, -6.011], [0.0, 0.0, -6.011], [0.0, 5.667, -6.011], [4.007, 5.667, -6.011], [-4.007, 4.25, -4.007], [0.0, 9.918, -4.007], [0.0, 4.25, -4.007], [4.007, 4.25, -4.007], [-2.004, 8.501, -4.007], [2.004, 2.834, -4.007], [2.004, 8.501, -4.007], [-2.004, 2.834, -4.007], [-2.004, 7.084, -2.004], [2.004, 1.417, -2.004], [2.004, 7.084, -2.004], [-2.004, 1.417, -2.004], [0.0, 0.0, -2.004], [4.007, 5.667, -2.004], [-4.007, 5.667, -2.004], [0.0, 5.667, -2.004], [0.0, 9.918, 0.0], [4.007, 4.25, 0.0], [-4.007, 4.25, 0.0], [0.0, 4.25, 0.0], [2.004, 2.834, 0.0], [-2.004, 2.834, 0.0], [-2.004, 8.501, 0.0], [2.004, 8.501, 0.0], [2.004, 1.417, 2.004], [-2.004, 1.417, 2.004], [-2.004, 7.084, 2.004], [2.004, 7.084, 2.004], [4.007, 5.667, 2.004], [0.0, 5.667, 2.004], [0.0, 0.0, 2.004], [-4.007, 5.667, 2.004], [4.007, 4.25, 4.007], [0.0, 4.25, 4.007], [0.0, 9.918, 4.007], [-4.007, 4.25, 4.007], [-2.004, 2.834, 4.007], [2.004, 8.501, 4.007], [2.004, 2.834, 4.007], [-2.004, 8.501, 4.007], [-2.004, 1.417, 6.011], [2.004, 7.084, 6.011], [2.004, 1.417, 6.011], [-2.004, 7.084, 6.011], [0.0, 5.667, 6.011], [-4.007, 5.667, 6.011], [4.007, 5.667, 6.011], [0.0, 0.0, 6.011], [-3.971, 4.184, 7.981], [-0.005, 9.913, 7.983], [-0.038, 4.254, 8.043], [3.97, 4.272, 8.044], [-2.034, 8.567, 7.947], [1.988, 8.522, 7.999], [1.963, 2.822, 8.068], [-1.949, 2.7, 8.13], [-4.118, 5.971, 9.54], [-0.021, 11.394, 9.922], [4.082, 5.805, 9.982], [-0.029, 5.711, 10.008], [-2.081, 7.178, 9.948], [1.992, 7.074, 9.941], [-6.065, 7.14, 10.104], [6.067, 7.136, 10.191], [-2.337, 8.85, 11.778], [-0.043, 9.693, 11.975], [1.838, 8.001, 12.216], [-0.025, 4.963, 12.342], [3.955, 4.832, 12.399], [-3.953, 3.357, 12.658], [-6.158, 7.044, 13.293], [-2.706, 7.012, 13.468], [-0.024, 6.925, 14.282], [0.073, 3.316, 14.39], [0.07, 10.823, 14.437], [3.596, 7.112, 14.475], [-4.45, 5.138, 14.604], [3.584, 3.25, 14.572], [6.257, 7.016, 15.362], [1.596, 8.882, 15.419], [-1.769, 8.959, 15.404], [1.671, 5.171, 15.412], [-1.789, 5.066, 15.46], [1.441, 1.378, 15.742], [3.676, 8.918, 16.535], [3.727, 5.165, 16.508], [-4.336, 7.035, 16.609], [-1.035, 7.026, 16.84], [-1.036, 3.232, 16.909], [6.975, 5.158, 16.919], [1.673, 7.025, 17.566], [-6.348, 5.103, 17.622], [1.673, 3.305, 17.61], [-2.896, 8.926, 17.915], [-2.898, 5.139, 17.934], [5.126, 7.039, 17.91], [-0.186, 8.9, 18.6], [-0.185, 5.148, 18.61], [-0.177, 1.366, 18.602], [3.119, 8.897, 18.912], [3.137, 5.16, 18.906], [-4.939, 7.038, 18.939], [-2.722, 3.251, 19.873], [5.308, 5.152, 19.862], [-2.73, 7.031, 19.865], [0.576, 3.266, 20.19], [0.58, 10.797, 20.2], [0.574, 7.034, 20.165], [3.27, 3.268, 20.892], [-4.744, 5.135, 20.9], [3.266, 7.028, 20.897], [-1.277, 8.911, 21.184], [-1.275, 5.145, 21.195], [-1.274, 1.373, 21.181], [1.409, 8.904, 21.889], [1.409, 5.147, 21.92], [1.413, 1.374, 21.88], [-3.304, 3.24, 22.2], [4.726, 5.146, 22.197], [-3.306, 7.043, 22.196], [-1.145, 3.266, 23.189], [6.926, 5.136, 23.131], [-1.149, 7.024, 23.197], [2.19, 3.284, 23.486], [-5.842, 5.138, 23.482], [2.192, 7.013, 23.503], [-3.11, 8.948, 24.142], [-3.115, 5.147, 24.111], [4.905, 7.007, 24.149]]}}, {"contact_face": "(110)", "contact_strains_percent": [4.7, 3.0], "area_angstrom2": 90.8, "formula": "Se51Si40Zn45Zr25", "electron_barrier_eV": 0.54, "hole_barrier_eV": 1.75, "interface_energy_J_per_m2": 0.38, "rough_electron_barriers_at_the_semiconductors_upper_and_lower_faces_from_the_field_in_its_middle_eV": [0.71, 0.38], "k_mesh": [4, 2, 1], "largest_force_eV_per_angstrom": 0.1, "relaxation_settled": true, "thickest_mixed_layer_angstrom": 0.3, "contact_atoms": 65, "contact_atoms_over_3.6_angstrom_from_the_semiconductors": 41, "structure_from_the_learned_potential": {"lattice_angstrom": [[8.015, 0.0, 0.0], [0.0, 11.334, 0.0], [-0.365, 1.284, 37.814]], "species": ["Si", "Si", "Si", "Si", "Si", "Si", "Si", "Si", "Si", "Zr", "Zr", "Zr", "Si", "Zr", "Zr", "Zr", "Si", "Si", "Se", "Se", "Se", "Zr", "Zn", "Se", "Se", "Se", "Zn", "Se", "Se", "Zn", "Zn", "Zn", "Zn", "Zn", "Zn", "Zn", "Se", "Se", "Se", "Se", "Se", "Se", "Se", "Se", "Zn", "Zn", "Zn", "Zn", "Se", "Se", "Se", "Se", "Zn", "Zn", "Zn", "Zn", "Se", "Se", "Se", "Se", "Zn", "Zn", "Zn", "Zn", "Se", "Se", "Se", "Se", "Zn", "Zn", "Zn", "Zn", "Se", "Se", "Se", "Se", "Zn", "Zn", "Zn", "Zn", "Se", "Se", "Se", "Se", "Zn", "Zn", "Zn", "Zn", "Se", "Se", "Se", "Se", "Zn", "Zn", "Zn", "Zn", "Se", "Se", "Se", "Se", "Zn", "Zn", "Zn", "Zn", "Zn", "Zn", "Zn", "Se", "Se", "Zn", "Se", "Se", "Se", "Se", "Se", "Si", "Zr", "Zr", "Zr", "Zr", "Zr", "Zr", "Si", "Si", "Si", "Si", "Si", "Si", "Si", "Si", "Si", "Si", "Si", "Si", "Zr", "Zr", "Zr", "Zr", "Zr", "Zr", "Si", "Si", "Si", "Si", "Si", "Si", "Si", "Si", "Si", "Si", "Si", "Si", "Zr", "Zr", "Zr", "Zr", "Zr", "Zr", "Si", "Si", "Si"], "cartesian_positions_angstrom": [[7.524, 6.334, -16.288], [7.532, 10.102, -16.265], [7.53, 2.519, -16.254], [6.035, 8.211, -15.931], [6.034, 4.44, -15.907], [6.031, 0.64, -15.897], [2.968, 2.358, -15.279], [2.965, 6.518, -15.251], [2.987, 10.062, -15.192], [0.784, 4.453, -14.742], [0.78, 8.218, -14.732], [0.817, 0.613, -14.672], [3.468, 4.485, -14.129], [5.617, 10.072, -14.062], [5.563, 6.31, -14.054], [5.518, 2.578, -14.044], [3.525, 8.263, -13.595], [3.617, 0.508, -13.554], [8.016, 6.25, -12.821], [7.969, 2.597, -12.836], [7.978, 10.152, -12.578], [2.515, 2.566, -12.478], [1.705, 8.116, -12.038], [4.589, 4.364, -11.979], [6.04, 1.451, -10.158], [5.959, 7.332, -10.126], [7.954, 11.31, -10.105], [2.022, 1.401, -10.029], [2.03, 7.077, -9.904], [4.154, 5.806, -9.821], [7.88, 5.986, -9.778], [4.098, 0.281, -9.59], [6.04, 2.744, -8.072], [6.035, 8.482, -8.005], [1.982, 2.858, -8.002], [1.974, 8.551, -7.946], [8.01, 9.944, -8.073], [7.987, 4.258, -8.073], [4.029, 4.211, -8.014], [4.011, 9.884, -7.978], [6.011, 7.084, -6.011], [6.011, 1.417, -6.011], [2.004, 7.084, -6.011], [2.004, 1.417, -6.011], [0.0, 0.0, -6.011], [0.0, 5.667, -6.011], [4.007, 0.0, -6.011], [4.007, 5.667, -6.011], [0.0, 9.918, -4.007], [0.0, 4.25, -4.007], [4.007, 9.918, -4.007], [4.007, 4.25, -4.007], [2.004, 2.834, -4.007], [2.004, 8.501, -4.007], [6.011, 2.834, -4.007], [6.011, 8.501, -4.007], [2.004, 1.417, -2.004], [2.004, 7.084, -2.004], [6.011, 1.417, -2.004], [6.011, 7.084, -2.004], [4.007, 5.667, -2.004], [4.007, 0.0, -2.004], [0.0, 5.667, -2.004], [0.0, 0.0, -2.004], [4.007, 4.25, 0.0], [4.007, 9.918, 0.0], [0.0, 4.25, 0.0], [0.0, 9.918, 0.0], [6.011, 8.501, 0.0], [6.011, 2.834, 0.0], [2.004, 8.501, 0.0], [2.004, 2.834, 0.0], [6.011, 7.084, 2.004], [6.011, 1.417, 2.004], [2.004, 7.084, 2.004], [2.004, 1.417, 2.004], [0.0, 0.0, 2.004], [0.0, 5.667, 2.004], [4.007, 0.0, 2.004], [4.007, 5.667, 2.004], [0.0, 9.918, 4.007], [0.0, 4.25, 4.007], [4.007, 9.918, 4.007], [4.007, 4.25, 4.007], [2.004, 2.834, 4.007], [2.004, 8.501, 4.007], [6.011, 2.834, 4.007], [6.011, 8.501, 4.007], [2.004, 1.417, 6.011], [2.004, 7.084, 6.011], [6.011, 1.417, 6.011], [6.011, 7.084, 6.011], [4.007, 5.667, 6.011], [4.007, 0.0, 6.011], [0.0, 5.667, 6.011], [0.0, 0.0, 6.011], [3.987, 9.781, 7.916], [4.009, 4.328, 7.97], [0.047, 9.82, 8.006], [7.987, 4.289, 8.052], [5.99, 2.889, 7.982], [1.997, 2.887, 7.997], [6.04, 8.476, 8.035], [1.998, 8.321, 8.168], [3.858, 11.418, 9.658], [0.094, 0.199, 9.674], [4.044, 5.863, 9.87], [5.953, 1.343, 9.901], [2.025, 1.566, 10.032], [0.064, 5.392, 10.255], [1.947, 6.975, 10.34], [6.086, 7.254, 10.398], [4.281, 3.877, 11.391], [3.422, 9.708, 11.517], [7.872, 11.13, 12.141], [8.027, 3.938, 12.237], [5.971, 2.043, 12.63], [5.911, 5.598, 12.654], [5.797, 9.463, 12.675], [2.491, 7.692, 13.281], [2.498, 11.373, 13.418], [2.586, 3.82, 13.431], [0.458, 5.646, 13.876], [0.48, 2.061, 13.925], [0.459, 9.433, 13.965], [5.356, 7.586, 14.468], [5.34, 11.377, 14.499], [5.427, 3.837, 14.626], [3.85, 5.742, 14.807], [3.92, 1.947, 14.825], [3.828, 9.478, 14.875], [0.839, 11.347, 15.601], [0.846, 3.866, 15.628], [0.876, 7.571, 15.621], [6.718, 1.908, 16.104], [6.699, 5.75, 16.124], [6.68, 9.473, 16.077], [3.451, 3.837, 16.842], [3.459, 7.588, 16.846], [3.452, 11.394, 16.828], [1.31, 1.948, 17.353], [1.311, 5.729, 17.368], [1.3, 9.481, 17.318], [6.272, 3.825, 18.049], [6.252, 7.61, 18.063], [6.25, 11.373, 18.044], [4.77, 1.943, 18.383], [4.773, 5.709, 18.394], [4.75, 9.496, 18.382], [1.732, 3.816, 19.119], [1.725, 7.611, 19.11], [1.715, 11.381, 19.062], [7.576, 1.928, 19.586], [7.587, 5.711, 19.598], [7.573, 9.503, 19.574], [4.342, 3.82, 20.352], [4.324, 7.614, 20.337], [4.324, 11.384, 20.334], [2.147, 1.902, 20.801], [2.162, 5.703, 20.838], [2.143, 9.534, 20.761]]}, "structure_relaxed_in_r2scan": {"lattice_angstrom": [[8.015, 0.0, 0.0], [0.0, 11.334, 0.0], [-0.368, 1.3, 37.83]], "species": ["Si", "Si", "Si", "Si", "Si", "Si", "Si", "Si", "Si", "Zr", "Zr", "Zr", "Si", "Zr", "Zr", "Zr", "Si", "Si", "Se", "Se", "Se", "Zr", "Zn", "Se", "Se", "Se", "Zn", "Se", "Se", "Zn", "Zn", "Zn", "Zn", "Zn", "Zn", "Zn", "Se", "Se", "Se", "Se", "Se", "Se", "Se", "Se", "Zn", "Zn", "Zn", "Zn", "Se", "Se", "Se", "Se", "Zn", "Zn", "Zn", "Zn", "Se", "Se", "Se", "Se", "Zn", "Zn", "Zn", "Zn", "Se", "Se", "Se", "Se", "Zn", "Zn", "Zn", "Zn", "Se", "Se", "Se", "Se", "Zn", "Zn", "Zn", "Zn", "Se", "Se", "Se", "Se", "Zn", "Zn", "Zn", "Zn", "Se", "Se", "Se", "Se", "Zn", "Zn", "Zn", "Zn", "Se", "Se", "Se", "Se", "Zn", "Zn", "Zn", "Zn", "Zn", "Zn", "Zn", "Se", "Se", "Zn", "Se", "Se", "Se", "Se", "Se", "Si", "Zr", "Zr", "Zr", "Zr", "Zr", "Zr", "Si", "Si", "Si", "Si", "Si", "Si", "Si", "Si", "Si", "Si", "Si", "Si", "Zr", "Zr", "Zr", "Zr", "Zr", "Zr", "Si", "Si", "Si", "Si", "Si", "Si", "Si", "Si", "Si", "Si", "Si", "Si", "Zr", "Zr", "Zr", "Zr", "Zr", "Zr", "Si", "Si", "Si"], "cartesian_positions_angstrom": [[7.518, 6.31, -16.293], [7.53, 10.088, -16.235], [7.531, 2.498, -16.258], [6.052, 8.188, -15.931], [6.069, 4.413, -15.946], [6.053, 0.624, -15.883], [2.982, 2.409, -15.271], [2.961, 6.468, -15.254], [3.002, 10.031, -15.174], [0.788, 4.438, -14.743], [0.808, 8.177, -14.747], [0.856, 0.618, -14.674], [3.448, 4.508, -14.01], [5.609, 10.028, -14.054], [5.56, 6.266, -14.082], [5.501, 2.585, -14.062], [3.553, 8.211, -13.586], [3.636, 0.488, -13.536], [7.991, 6.229, -12.779], [7.959, 2.565, -12.823], [7.991, 10.118, -12.533], [2.513, 2.538, -12.474], [1.717, 8.141, -12.046], [4.578, 4.309, -11.884], [6.04, 1.43, -10.153], [5.931, 7.349, -10.113], [7.95, 11.28, -10.156], [2.005, 1.387, -10.013], [2.032, 7.093, -9.91], [4.146, 5.797, -9.819], [7.873, 6.003, -9.896], [4.088, 0.289, -9.565], [6.05, 2.744, -8.093], [6.041, 8.48, -8.01], [1.963, 2.87, -8.016], [1.964, 8.554, -7.956], [8.008, 9.951, -8.065], [7.978, 4.288, -8.11], [4.028, 4.205, -7.994], [4.01, 9.879, -7.957], [6.011, 7.084, -6.011], [6.011, 1.417, -6.011], [2.004, 7.084, -6.011], [2.004, 1.417, -6.011], [0.0, 0.0, -6.011], [0.0, 5.667, -6.011], [4.007, 0.0, -6.011], [4.007, 5.667, -6.011], [0.0, 9.918, -4.007], [0.0, 4.25, -4.007], [4.007, 9.918, -4.007], [4.007, 4.25, -4.007], [2.004, 2.834, -4.007], [2.004, 8.501, -4.007], [6.011, 2.834, -4.007], [6.011, 8.501, -4.007], [2.004, 1.417, -2.004], [2.004, 7.084, -2.004], [6.011, 1.417, -2.004], [6.011, 7.084, -2.004], [4.007, 5.667, -2.004], [4.007, 0.0, -2.004], [0.0, 5.667, -2.004], [0.0, 0.0, -2.004], [4.007, 4.25, 0.0], [4.007, 9.918, 0.0], [0.0, 4.25, 0.0], [0.0, 9.918, 0.0], [6.011, 8.501, 0.0], [6.011, 2.834, 0.0], [2.004, 8.501, 0.0], [2.004, 2.834, 0.0], [6.011, 7.084, 2.004], [6.011, 1.417, 2.004], [2.004, 7.084, 2.004], [2.004, 1.417, 2.004], [0.0, 0.0, 2.004], [0.0, 5.667, 2.004], [4.007, 0.0, 2.004], [4.007, 5.667, 2.004], [0.0, 9.918, 4.007], [0.0, 4.25, 4.007], [4.007, 9.918, 4.007], [4.007, 4.25, 4.007], [2.004, 2.834, 4.007], [2.004, 8.501, 4.007], [6.011, 2.834, 4.007], [6.011, 8.501, 4.007], [2.004, 1.417, 6.011], [2.004, 7.084, 6.011], [6.011, 1.417, 6.011], [6.011, 7.084, 6.011], [4.007, 5.667, 6.011], [4.007, 0.0, 6.011], [0.0, 5.667, 6.011], [0.0, 0.0, 6.011], [3.986, 9.776, 7.904], [3.998, 4.311, 7.945], [0.041, 9.813, 7.996], [7.976, 4.3, 8.055], [5.983, 2.894, 7.993], [1.978, 2.893, 8.008], [6.035, 8.458, 8.058], [1.997, 8.318, 8.186], [3.847, 11.414, 9.66], [0.062, 0.196, 9.674], [4.017, 5.842, 9.858], [5.932, 1.353, 9.888], [2.003, 1.553, 10.007], [0.056, 5.414, 10.277], [1.946, 6.984, 10.313], [6.063, 7.227, 10.36], [4.241, 3.891, 11.393], [3.439, 9.737, 11.518], [7.874, 11.176, 12.148], [8.075, 3.948, 12.26], [5.989, 2.068, 12.648], [5.923, 5.569, 12.666], [5.809, 9.475, 12.706], [2.492, 7.704, 13.349], [2.521, 11.337, 13.471], [2.592, 3.821, 13.482], [0.461, 5.7, 13.879], [0.478, 2.052, 13.947], [0.447, 9.402, 13.953], [5.398, 7.589, 14.476], [5.359, 11.387, 14.528], [5.427, 3.834, 14.664], [3.897, 5.746, 14.832], [3.941, 1.947, 14.825], [3.905, 9.473, 14.906], [0.826, 11.343, 15.59], [0.836, 3.865, 15.635], [0.868, 7.595, 15.62], [6.714, 1.925, 16.121], [6.708, 5.749, 16.139], [6.696, 9.487, 16.108], [3.439, 3.832, 16.856], [3.464, 7.587, 16.859], [3.45, 11.388, 16.839], [1.305, 1.938, 17.366], [1.315, 5.734, 17.38], [1.304, 9.497, 17.351], [6.265, 3.822, 18.07], [6.247, 7.61, 18.086], [6.244, 11.376, 18.072], [4.797, 1.942, 18.391], [4.798, 5.702, 18.399], [4.778, 9.5, 18.404], [1.734, 3.81, 19.129], [1.735, 7.617, 19.103], [1.725, 11.38, 19.082], [7.601, 1.924, 19.614], [7.603, 5.705, 19.619], [7.598, 9.508, 19.609], [4.335, 3.811, 20.378], [4.322, 7.611, 20.369], [4.324, 11.374, 20.372], [2.164, 1.914, 20.854], [2.179, 5.696, 20.868], [2.156, 9.53, 20.814]]}}], "notes_on_the_results": {"notes": ["in cells 1 and 2 the two interfaces together are rich in the semiconductor's anions, as the search could choose among a face's endings and add atoms; a real contact with fewer to draw on could have another barrier", "the search could add or remove atoms at the chemical potentials given, as if from a reservoir, and the interface energy includes what that gained; had the two crystals been their only source, with pure elements left over, the same cells would give 1.38 J/m², or less if those elements reacted in turn", "the calculated gap is 0.2 to 0.4 eV narrower than the measured one"]}, "run_times": ["structure search with the learned potential PET-MAD, 2 runs (161 to 178 atoms): 971 to 1,017 s each on 16 vCPUs (AMD EPYC).", "r²SCAN relaxation in our DFT code, 2 runs (161 to 178 atoms): 251 to 419 s each on 16 vCPUs (AMD EPYC).", "r²SCAN single point in our DFT code (178 atoms): 507 s on 60 vCPUs (AMD EPYC).", "r²SCAN single point in our DFT code (161 atoms): 183 s on 16 vCPUs (AMD EPYC)."]}